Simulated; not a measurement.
{"formula": "Mg2InPN4", "space_group": "Pmn2_1", "property": "surface energy and band edges", "of": {"face": "(1 1 0)", "termination": "In, with N at 0.18 Å beneath it as cut"}, "method": {"name": "r²SCAN on a slab, with HSE06 for the band edges that are marked so", "program": "dft", "known_error": "In our tests on ten faces, ionisation energies were on average 0.4 eV off in HSE06 and 0.8 in r²SCAN, and up to 1.1 and 1.7 too low (MgO), and seven faces' affinities 0.3 and 0.4 eV off on average, and up to 0.9 and 1.2; the surface energy is untested."}, "notes": ["The band edges are the crystal's own, and leave out the face's states in the gap.", "The cut breaks 8.9 Mg–N (2.07 to 2.08 Å) and 4.5 In–N (2.19 Å) bonds per nm², for the two new faces together.", "The slab is bare and stoichiometric. A learned potential (PET-OMat) chose its cut and starting positions, from which r²SCAN relaxed it, with its middle held. A reconstruction may have been missed.", "The remaining notes are on the crystal's structure and ground state.", "The gap in r²SCAN is typically 20 to 30% too narrow, by our tests."], "structure": {"cell": {"a": 6.433, "b": 5.662, "c": 5.23}, "sites": [["Mg", "4b", 0.2472, 0.169, 0], ["In", "2a", 0, 0.3522, 0.4981], ["P", "2a", 0, 0.676, 0.9925], ["N", "2a", 0, 0.3938, 0.0828], ["N", "2a", 0, 0.6898, 0.6775], ["N", "4b", 0.2078, 0.8188, 0.1046]], "relaxed_in": "r²SCAN", "starting_structure": "a calculated one from the Alexandria database", "slab": {"atoms": 80, "thickness_A": 21.3, "surface_cell": {"a": 5.23, "b": 8.57, "gamma": 90.0}}}, "values": {"surface_energy_J_per_m2": 1.55, "ionisation_energy_eV": 4.41, "electron_affinity_eV": 2.05, "ionisation_energy_hse06_eV": 4.9, "electron_affinity_hse06_eV": 1.69, "gap_at_face_eV": 1.75, "filled_surface_states_above_valence_top_eV": 0.23, "empty_surface_states_below_conduction_bottom_eV": 0.38, "tensile_surface_stress_averaged_over_directions_N_per_m": 0.1, "outer_atoms_move_out_from_slab_middle_A": {"In": -0.26}}, "ground_state": {"method": "r²SCAN", "program": "dft", "energy_above_hull_meV_per_atom": 8, "magnetic_order": "none"}, "run_times": {"this_property": ["The learned potential PET-OMat, first guess at the structure, which DFT may not use (16 atoms): 15 s on 4 vCPUs (Intel Xeon).", "The learned potential PET-OMat, screening and relaxations of candidate slabs, 4 runs (at most 128 atoms): from 2.0 min (1 face) to 13 min (13 faces) on 16 vCPUs (AMD EPYC), summing to 21 min.", "r²SCAN relaxation in a fixed cell (32 atoms, 12 k-points, cell with vacuum, 5 steps): 41 s on 4 vCPUs (Intel Xeon Platinum 8375C).", "r²SCAN relaxation in a fixed cell, 2 runs (cell with vacuum, 5 steps): 4 s (48 atoms, 8 k-points) and 5 s (112 atoms, 4 k-points) on one H100 GPU.", "r²SCAN single point, 5 runs: from 10 s (16 atoms, 80 k-points) to 49 s (48 atoms, 12 k-points, cell with vacuum) on 4 vCPUs (Intel Xeon), summing to 1.9 min.", "r²SCAN single point (112 atoms, 4 k-points, cell with vacuum): 43 s on 16 vCPUs (AMD EPYC).", "r²SCAN relaxation in a fixed cell, 3 runs (cell with vacuum): from 28 s (48 atoms, 12 k-points, 4 steps) to 1.9 min (176 atoms, 4 k-points, 6 steps) on 16 vCPUs (Intel Xeon), summing to 3.2 min.", "r²SCAN single point, 10 runs: from 14 s (48 atoms, 16 k-points, cell with vacuum) to 7.9 min (96 atoms, 60 k-points, cell with vacuum) on 16 vCPUs (Intel Xeon), summing to 16 min.", "r²SCAN single point, 4 runs: from 17 s (32 atoms, 6 k-points, cell with vacuum) to 40 s (32 atoms, 32 k-points) on 4 vCPUs (Intel Xeon), summing to 2.0 min.", "r²SCAN single point with band energies, 3 runs (cell with vacuum): from 55 s (48 atoms, 16 k-points, bands at 22 k-points) to 7.7 min (176 atoms, 4 k-points, bands at 13 k-points) on 16 vCPUs (Intel Xeon), summing to 11 min.", "r²SCAN single point with band energies, 2 runs (16 atoms, bands at 1 k-point): 14 s (32 k-points) and 17 s (54 k-points) on 4 vCPUs (Intel Xeon).", "HSE06 single point with band energies (16 atoms, 54 k-points, bands at 2 k-points): 21 s on 16 vCPUs (Intel Xeon).", "HSE06 single point, 3 runs (cell with vacuum): from 59 s (32 atoms, 6 k-points) to 3.8 min (112 atoms, 3 k-points) on 16 vCPUs (Intel Xeon), summing to 6.1 min.", "Together these used 16 vCPU-hours and 9 s of an H100.", "These runs were for 5 cuts of its faces together."]}}